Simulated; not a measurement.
{"formula": "Sr3Mn2NbO9", "space_group": "P-3m1", "property": "Bader charges", "method": {"name": "r²SCAN+U (U = 1.7 eV on Mn), with Bader's analysis of the density", "program": "our DFT code", "known_error": "In our tests on over 100 crystals, our DFT code's and VASP's mean charges of an element differed by 0.01 e in the median, and by about 0.3 e at most, in perchlorates, where our DFT code's match a calculation with all the electrons."}, "notes": ["Sites are numbered by element in the order of the structure's list, and are given only where an element's atoms differ by 0.05 e or more.", "A Bader charge is not an oxidation state: in a salt it's usually smaller, and in an alloy it also counts how the atoms share the space.", "Our own script averages the atoms' charges, and gives any maximum of the density on a bond between two like atoms of a non-metal or metalloid to those atoms.", "The remaining notes are on the crystal's structure and ground state.", "In our tests on oxides, the gap in r²SCAN with a U missed measured ones by 0.5 eV on average, and was about as often too wide as too narrow.", "r²SCAN+U can choose the wrong magnetic order, or give one to a crystal that really has none."], "caution": "The crystal's structure or ground state is in some doubt; see the notes after the results.", "values": {"mean_charges_e": {"Sr": 1.63, "Mn": 1.94, "Nb": 2.82, "O": -1.29}, "charges_of_unlike_sites_e": {"O1": -1.26, "O2": -1.3}, "mean_basin_volumes_Å3": {"Sr": 15.5, "Mn": 7.0, "Nb": 8.6, "O": 12.3}}, "structure": {"cell": {"a": 5.526, "c": 6.791}, "sites": [["Sr", "1a", 0, 0, 0], ["Sr", "2d", "1/3", "2/3", 0.3204], ["Mn", "2d", "1/3", "2/3", 0.8411], ["Nb", "1b", 0, 0, 0.5], ["O", "3e", 0.5, 0, 0], ["O", "6i", 0.1678, 0.8322, 0.6684]], "relaxed_in": "r²SCAN+U (U = 1.7 eV on Mn)", "starting_structure": "a calculated one from the Alexandria database"}, "ground_state": {"method": "r²SCAN+U", "program": "our DFT code", "energy_above_hull_meV_per_atom": 0, "magnetic_order": "antiferromagnetic"}, "notes_on_the_results": {"notes": ["The remaining notes are on the crystal's structure and ground state.", "In its magnetic order, a distortion strains the crystal by up to 2.5% and shifts atoms by up to 0.06 Å, which is averaged out in the structure that is given."]}, "run_times": {"this_property": ["Our DFT code, r²SCAN+U single point with Bader charges (30 atoms, 120 k-points, spin-polarised): 41 s on 16 vCPUs (AMD EPYC)."]}}